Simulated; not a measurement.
{"what": "Modifying a surface, as before an etch: added S, on bare Al(110)", "coverage": "16 S atoms in the cell, which is 17.8 per nm², or 2 for each (1×1) cell of the unreconstructed face", "series": "The coverage changes, through 1, 2, 4, 6, 8, 12 and 16 in the cell.", "method": "Plane-wave PAW DFT in our DFT code, with a smooth cutoff centred on 570 eV, a shifted 3×4 mesh, a dipole correction, and Gaussian smearing of 0.2 eV, extrapolated to zero. Slabs and gases were relaxed in r²SCAN+rVV10. RPBE and rev-vdW-DF2 are single points on the r²SCAN+rVV10 structures and lattice, and of those only rev-vdW-DF2 has dispersion. The cell keeps the untreated lattice, so a modified layer can be strained. Energies have no zero-point, thermal or spin–orbit terms, and none is a barrier. Each slab's energy had a search for lower electronic states, spin-polarised ones included. Each gas is the lowest of a few shapes, in each functional's own lowest spin, which needn't be the measured ground state.", "starting_surface": "Al₆₄, over 90.0 Å². The slab was cut from the bulk crystal, with 8 atomic layers. The lowest 3 are held at the bulk's places.", "search": "Basin hopping with short anneals, on the learned potentials PET-MAD-XS and PET-MAD-S (1.6), which have no spin, tried 19,521 structures, with the added atoms on the surface, in its bonds and beneath it. From the lowest, 200 more were tried on another learned potential. The lowest structures with other added elements were also tried here, first on a learned potential. The surface's own atoms could move, but none was added or lost. A structure didn't count if a molecule had come off, if two like added atoms had bonded, if one lay among the held atoms, or if it stood over 6 Å above the starting top. DFT calculated 20 of them and relaxed 2, with PET-MAD-S choosing the optimiser's steps. DFT ranked them without spin, apart from the few that had a search for lower states. The lowest in this cell needn't be the real surface's form, nor one that it can reach.", "known_errors": "This kind's check against measurements passed for structures, and missed for energies and levels. In r²SCAN+rVV10, 25 bond lengths of adatoms on metals, Si and Ge were off by a mean 1.3% (0.03 Å), and the commonest site was right in all 30 layers, though for I on Ni(100) the lowest structure was a rebuilt one, and not the measured overlayer. It overbound H, O, Cl and I on metals by a mean 12% of the bond to the free atom (0.41 eV in 14 cases, against a mark of 8%), and by 28% in the four with a halogen. On those 14, rev-vdW-DF2 erred by 12% and RPBE by 5%. They take the lowest calculated coverage, which can be below the measured one. In r²SCAN+rVV10, eight changes of a work function, ionisation energy or electron affinity were off by a mean 38% (0.51 eV, against a mark of 25%), and 11 of 12 measured signs were right. The largest error was 87% (2.6 eV), for O on diamond, where the search found a rebuilt layer that the real surface needn't have. Against nine measured enthalpies of reactions among main-group gases, the bare electronic energies were off by a mean 2% (0.16 eV) in r²SCAN+rVV10, 8% in RPBE, 5% in rev-vdW-DF2 and 2% in HSE06. Against four of tungsten's fluorides, which also lack spin–orbit coupling, r²SCAN+rVV10 overbound by a mean 7% (0.9 eV). Removal energies haven't been checked against measurements, and aren't etch rates. They can jump by several eV between coverages, with how well the hole heals. Of about 1,600 whose remaining atoms another calculation also reached, a fifth were over 10% lower with the rest in its lowest known form. RPBE's removal energies can be far below the others'. In one test each on Si, TiN and HfO₂, relaxing the slabs in RPBE at its own volume raised them by 1, 5 and 19% (up to 0.65 eV), which closed under a fifth of that difference. A second search, twice as hard and from another seed, ended over 0.05 eV a cell above or below the first in 3 of 78 plain overlayers, and in 33 of 76 rebuilt layers. Those 33 differed by a median 3% of the mean reaction energy (0.04 eV), and four by over 10%. On the same structures and one k-point, VASP differed from our DFT code by a mean 0.7% in both 173 reaction energies (0.01 eV) and 100 removal energies (0.03 eV). Lower structures can still have been missed. A rebuilt layer's shift of levels depends on the structure that its search ended in, which all the methods share. In 76 such layers a second search moved it by a mean 22% (0.24 eV) in r²SCAN+rVV10, and by up to 2 eV, with a change of sign. It moved 78 plain overlayers' shifts by a mean 4%, and seven of those by 0.05 to 0.5 eV.", "lowest_structure_in_r²SCAN+rVV10": "Back bonds broken in the cell: 54. Added atoms that lie beneath a neighbour: 8. Atoms other than H, N, O, S and halogens that lie over 1.2 Å from the starting places that they best match: 8 Al (up to 5.1 Å; 8 lifted by over 1.5 Å, and at most 4.7). With so many moved, another matching of the atoms could give far fewer broken and new bonds.", "reaction_energies_eV (negative is downhill)": [{"reaction": "1/2 S₂(g) → S(surface)", "mean_from_the_starting_surface": {"r²SCAN+rVV10": -2.65, "RPBE": -2.07, "rev-vdW-DF2": -2.56}, "methods_on_its_sign": "they agree", "mean_from_12_to_16_in_the_cell": {"r²SCAN+rVV10": -2.51, "RPBE": -1.7, "rev-vdW-DF2": -2.43}}, {"reaction": "S(g) → S(surface)", "mean_from_the_starting_surface": {"r²SCAN+rVV10": -5.07, "RPBE": -4.41, "rev-vdW-DF2": -5.02}, "methods_on_its_sign": "they agree"}, {"reaction": "H₂S(g) → S(surface) + H₂(g)", "mean_from_the_starting_surface": {"r²SCAN+rVV10": -1.83, "RPBE": -1.3, "rev-vdW-DF2": -1.79}, "methods_on_its_sign": "they agree"}], "taking_off_an_atom": {"about": "The energy to take one atom of the surface into the gas, alone or with ligands from within 5 Å. PET-MAD-S ranked up to 12 unlike atoms that have enough within that reach, mostly with only their own and the nearest others, and DFT relaxed what the easiest of those left behind. That had no further search, so each value is an upper bound on its reaction's energy in this cell. A lone atom was taken from a modified site. Bonds and moves are net changes, since a like atom can drop into the hole. Only these products were tried.", "from_this_surface": [{"leaves_as": "Al(g)", "its_unpaired_electrons_in_r²SCAN+rVV10": 1, "energy_eV": {"r²SCAN+rVV10": 4.5, "RPBE": 3.82, "rev-vdW-DF2": 4.06}, "methods_on_the_sign": "they agree", "bonds_cut": {"Al–Al": 2, "Al–S": 3}, "net_bonds_gained_by_the_rest": {"Al–S": 2, "Al–Al": -1}, "atoms_tried": 4, "largest_move_of_the_rest_Å": 1.19}], "from_the_starting_surface": [{"leaves_as": "Al(g)", "its_unpaired_electrons_in_r²SCAN+rVV10": 1, "energy_eV": {"r²SCAN+rVV10": 3.92, "RPBE": 3.27, "rev-vdW-DF2": 3.48}, "methods_on_the_sign": "they agree", "bonds_cut": {"Al–Al": 7}, "atoms_tried": 3, "largest_move_of_the_rest_Å": 0.09}]}, "the_modified_layer": {"about": "All in r²SCAN+rVV10, as means over each group. For the surface's own atoms, two numbers are the values before and after the modification. Bonds are judged by distance. A back bond joins two of the starting surface's atoms, other than H and terminal groups, and counts as broken once it's 25% longer or another atom has gone into it. ICOHP (more negative for a stronger covalent bond, and not a bond energy) and the bond order ICOBI come from our DFT code's own, still provisional projection, and compare only between bonds of the same elements. Bader's charges are left out where their basins are in doubt. Löwdin's depend on the projection, and show only trends.", "added_atoms": [{"atoms": "8 S, bonded to 3 Al, with at least one of those over 0.6 Å above it", "height_over_those_Å": -0.2, "Bader_charge_e": -1.63, "Löwdin_charge_e": -0.32, "S–Al": {"length_Å": 2.328, "range_Å": [2.25, 2.44], "ICOHP_eV": -4.68, "ICOBI": 0.64}}, {"atoms": "8 S, bonded to 3 Al", "height_over_those_Å": 0.94, "Bader_charge_e": -1.57, "Löwdin_charge_e": -0.34, "S–Al": {"length_Å": 2.353, "range_Å": [2.19, 2.63], "ICOHP_eV": -4.79, "ICOBI": 0.67}}], "lowest_and_highest_added_atom_over_the_starting_top_Å": [0.6, 4.34], "mean_distance_to_the_nearest_like_added_atom_Å": {"S": 3.33}, "the_surface's_atoms": [{"atoms": "2 Al, bonded to 1 S of the added atoms", "rise_Å": -0.05, "Bader_charge_e": [0.07, 0.58], "change_of_Löwdin_charge_e": 0.11, "back_bonds_an_atom": {"before": 11.0, "kept": 8.0, "broken": 3.0}, "kept_back_bonds": {"to": "Al", "length_Å": [2.825, 2.851], "ICOHP_eV": [-1.73, -1.93], "ICOBI": [0.249, 0.295]}}, {"atoms": "2 Al, bonded to 2 S of the added atoms", "rise_Å": -0.17, "Bader_charge_e": [-0.07, 0.98], "change_of_Löwdin_charge_e": 0.31, "back_bonds_an_atom": {"before": 7.0, "kept": 3.0, "broken": 4.0}, "kept_back_bonds": {"to": "Al", "length_Å": [2.777, 2.749], "ICOHP_eV": [-1.97, -2.65], "ICOBI": [0.327, 0.412]}}, {"atoms": "2 Al, bonded to 3 S of the added atoms", "rise_Å": 0.02, "Bader_charge_e": [-0.07, 1.48], "change_of_Löwdin_charge_e": 0.38, "back_bonds_an_atom": {"before": 7.0, "kept": 4.0, "broken": 3.0}, "kept_back_bonds": {"to": "Al", "length_Å": [2.788, 3.052], "ICOHP_eV": [-2.15, -1.52], "ICOBI": [0.363, 0.232]}}, {"atoms": "6 lifted Al, bonded to 4 S of the added atoms", "rise_Å": 4.12, "Bader_charge_e": [0.03, 2.36], "change_of_Löwdin_charge_e": 0.62, "back_bonds_an_atom": {"before": 9.7, "kept": 2.0, "broken": 7.7}, "kept_back_bonds": {"to": "Al", "length_Å": [2.798, 3.414], "ICOHP_eV": [-2.1, -0.29], "ICOBI": [0.33, 0.032]}}, {"atoms": "2 lifted Al, bonded to 6 S of the added atoms", "rise_Å": 2.43, "Bader_charge_e": [-0.07, 2.36], "change_of_Löwdin_charge_e": 0.51, "back_bonds_an_atom": {"before": 7.0, "kept": 1.0, "broken": 6.0}, "kept_back_bonds": {"to": "Al", "length_Å": [2.777, 3.161], "ICOHP_eV": [-2.09, -0.47], "ICOBI": [0.334, 0.049]}}], "broken_back_bonds_in_the_cell": 54}, "levels_eV": {"work_function_before_and_after": {"r²SCAN+rVV10": [4.18, 4.62], "RPBE": [4.03, 4.47], "rev-vdW-DF2": [4.26, 4.75]}, "its_change": {"r²SCAN+rVV10": 0.44, "RPBE": 0.44, "rev-vdW-DF2": 0.49}}, "other_structures": {"others_that_r²SCAN+rVV10_relaxed_to_within_0.01_to_0.2_eV_a_cell": 0}, "structure": {"about": "Relaxed in r²SCAN+rVV10, in Cartesian Å, and without its 40 deepest atoms.", "cell": [[11.281, 0.0, 0.0], [0.0, 7.977, 0.0], [0.0, 0.0, 29.0]], "added": ["S 7.00 2.35 16.15", "S 1.36 6.34 16.15", "S 7.00 6.32 16.01", "S 1.36 2.33 16.01", "S 9.63 4.32 15.51", "S 3.99 0.33 15.51", "S 3.97 4.37 15.48", "S 9.61 0.38 15.48", "S 1.57 4.51 13.26", "S 7.21 0.52 13.26", "S 1.49 0.14 13.23", "S 7.13 4.13 13.23", "S 10.18 2.43 12.68", "S 4.54 6.42 12.68", "S 3.93 2.21 12.42", "S 9.57 6.20 12.42"], "others": ["Al 0.53 4.36 15.26", "Al 6.17 0.37 15.26", "Al 0.50 0.32 15.24", "Al 6.14 4.31 15.24", "Al 3.25 2.35 14.65", "Al 8.89 6.34 14.65", "Al 2.80 6.37 14.25", "Al 8.44 2.38 14.25", "Al 11.00 4.46 11.83", "Al 5.36 0.48 11.83", "Al 11.19 7.63 11.65", "Al 5.55 3.64 11.65", "Al 9.79 1.93 10.44", "Al 4.15 5.92 10.44", "Al 1.47 5.97 10.22", "Al 7.11 1.98 10.22", "Al 11.27 3.92 9.16", "Al 5.63 7.91 9.16", "Al 0.00 0.07 9.05", "Al 5.64 4.06 9.05", "Al 8.49 4.00 8.97", "Al 2.85 0.01 8.97", "Al 8.47 7.95 8.97", "Al 2.83 3.96 8.97"]}, "run_times": ["r²SCAN+rVV10 relaxation of the starting surface in our DFT code, with other functionals' single points (64 atoms): 290 s on 16 vCPUs (AMD EPYC).", "r²SCAN+rVV10 relaxations of a gas in our DFT code, with other functionals' single points, 5 runs (1 to 3 atoms): 29 to 1,029 s each on 8 vCPUs (AMD EPYC).", "relaxations with the treatment undone, on the learned potential PET-MAD-S (1.6): 48 s on 32 vCPUs (AMD EPYC 9755).", "r²SCAN+rVV10 relaxations of the surfaces that products leave behind, in our DFT code, with other functionals' single points, 2 runs (63 to 79 atoms): 524 to 539 s each on 32 vCPUs (AMD EPYC, Intel Xeon).", "basin hopping on the learned potentials PET-MAD-XS and PET-MAD-S (1.6), 2 runs (80 atoms): 1,965 to 2,288 s each on 16 vCPUs (AMD EPYC).", "random changes to structures, with no calculation: 9 s on 4 vCPUs (Intel Xeon).", "relaxations with a learned potential, and not DFT, 2 runs (80 atoms): 1 to 18 s each on one shared H100.", "r²SCAN+rVV10 relaxations of a coverage's candidates in our DFT code, with other functionals' single points (80 atoms): 693 s on 32 vCPUs (AMD EPYC)."]}